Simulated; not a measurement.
{"formula": "Hf3MnRu2", "space_group": "P4/mmm", "property": "Mössbauer parameters", "of": {"nucleus": "99Ru"}, "method": {"name": "r²SCAN", "program": "dft", "known_error": "In our tests its isomer shifts missed 11 measured ones by 0.06 mm/s on average, of a range of 1.9."}, "notes": ["The parameters are for atoms at rest. Velocities are for the γ ray of 89.4 keV. The coupling is eQVzz, for the excited level's tabulated quadrupole moment Q of +231 mb (Stone, IAEA, INDC(NDS)-0833, 2021).", "The hyperfine field rests on the calculated magnetic order, leaves out its orbital and dipolar parts, which can be as large, and isn't given as a value. In our tests on two oxides, with parallel spins, it was 0.9 and 2.9 times the measured one.", "The isomer shift is against Ru metal, from the density at the nucleus by a straight line that is fitted to the measured shifts of 11 sites. Four of those are complex ions, which we calculated in salts of our own choice. We haven't compared this nucleus's calculated couplings with measured ones.", "Spin–orbit coupling is left out, which can move the gradients at and beside Hf. In our tests it moved some heavy elements' by next to nothing, and Bi's in Bi₂Se₃ by over half.", "The gradients are those of the magnetic state, whose order, uneven filling of the orbitals or slight distortion can give a site a gradient or an asymmetry that the structure's symmetry forbids.", "The remaining notes are on the crystal's structure and ground state.", "r²SCAN can give a metal moments that are too large, or that the real one lacks, and can choose the wrong order."], "caution": "Some of these results are doubtful; see the notes after them.", "structure": {"cell": {"a": 3.222, "c": 9.752}, "sites": [["Hf", "1a", 0, 0, 0], ["Hf", "2g", 0, 0, 0.331], ["Mn", "1d", 0.5, 0.5, 0.5], ["Ru", "2h", 0.5, 0.5, 0.1651]], "relaxed_in": "r²SCAN", "starting_structure": "a calculated one from the Alexandria database"}, "values": {"sites": {"Ru": {"isomer_shift_mm_per_s": -0.07, "quadrupole_coupling_mm_per_s": 0.03, "contact_hyperfine_field_T": null}}}, "ground_state": {"method": "r²SCAN", "program": "dft", "energy_above_hull_meV_per_atom": 49, "magnetic_order": "antiferromagnetic"}, "notes_on_the_results": {"notes": ["At Ru, a coarser mesh of k-points changes the quadrupole coupling by 0.01 mm/s.", "So its gradient, in 10²¹ V/m², isn't given as a value: Vzz = +0.42 along c and η = 0.", "At Ru the calculation gives a contact hyperfine field of size 2.8 T.", "By Löwdin's projections, Ru's d orbitals hold 7.43 electrons, and dxy + dx²−y² − (dxz + dyz)/2 − dz² is 0.00, with z along the axis of Vzz. These counts move charge from anions to cations, so they compare only between sites with like neighbours, and to about 0.03 electron. A positive imbalance makes Vzz more positive, but uneven p orbitals, which aren't counted, often outweigh it."]}, "run_times": {"this_property": ["r²SCAN single point with electric field gradients, 2 runs (12 atoms, spin-polarised): 2.9 min (484 k-points) and 5.5 min (900 k-points) on 16 vCPUs (AMD EPYC).", "r²SCAN single point (12 atoms, 484 k-points, spin-polarised): 2.9 min on 16 vCPUs (AMD EPYC).", "Together these used 3.0 vCPU-hours."]}}